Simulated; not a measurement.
{"formula": "MgSO4·H2O", "space_group": "C2/c", "property": "point defect", "of": {"defect": "Sm on Mg's site"}, "method": {"name": "r²SCAN supercell at one k-point, searched from several starting structures in PBEsol, relaxed in VASP, given its energies by single points in our DFT code, corrected for its size, and set against HSE06's band edges, with the 4f electrons of Sm held in the core, as many as Sm³⁺ has", "program": "VASP 6.6.1 for the supercells' structures, with our DFT code for their energies, our DFT code for the band edges and the permittivity, and pydefect 0.10.1 for the correction", "known_error": "This sort of defect wasn't checked systematically, but donors' levels deeper than 0.1 eV were 0.4 eV from measured ones on average, and anion vacancies' 0.6 eV; any level at which the 4f shell of Sm gains or loses an electron is missing, and so is any charge that needs one; formation energies were 0.5 eV off for Schottky and Frenkel pairs, nearly all in halides, and a like calculation of neutral oxygen vacancies was 0.8 eV off. All those tests but the oxygen vacancies' had VASP's energies for the supercells, and not our DFT code's. The cells weren't relaxed again in our DFT code, which would usually change the energies only slightly."}, "notes": ["Charges from +1 to −3 were calculated, in a supercell of 90 atoms whose images lie 10.3 Å apart. There, at one mean-value k-point, away from Γ, VASP relaxed 22 defect structures with PBEsol, and then, with r²SCAN, the best at each charge that the defect held. A relaxation stops, often at its first step in the second functional, once it is predicted to gain under 4 meV more in the first or 8 meV in the second, and that gain is counted. One that runs out of steps may have up to 50 meV left. The size correction (after Kumagai and Oba) uses a static permittivity of 4.5 to 7.8 by axis.", "The competing phases have Sm only as trivalent, so a real phase with another valence could raise the defect's least cost.", "The remaining notes are on the crystal's structure and ground state.", "The gap in r²SCAN is typically 20 to 30% too narrow, by our tests."], "caution": "Some of these results are doubtful; see the notes after them.", "structure": {"cell": {"a": 6.783, "b": 7.775, "c": 7.507, "beta": 116.09}, "sites": [["Mg", "4c", 0.25, 0.25, 0], ["H", "8f", 0.0875, 0.0439, 0.7057], ["S", "4e", 0, 0.4113, 0.25], ["O", "4e", 0, 0.8812, 0.25], ["O", "8f", 0.0259, 0.3037, 0.1013], ["O", "8f", 0.1972, 0.477, 0.8466]], "relaxed_in": "r²SCAN", "starting_structure": "a measured one from the Crystallography Open Database"}, "values": {"host_band_gap_eV": 7.67, "stable_charges": [1, -1, -3], "transition_levels": [{"charges": "+1/-1", "above_valence_band_eV": 4.76, "below_conduction_band_eV": 2.91}, {"charges": "-1/-3", "above_valence_band_eV": 5.64, "below_conduction_band_eV": 2.03}], "formation_energy_with_fermi_level_at_valence_band_top_eV": {"+1": -1.53, "-1": 7.98, "-3": null}, "formation_energy_with_fermi_level_in_mid_gap_eV": 2.3, "growth_for_these_energies": {"favours_the_defect": "most", "chemical_potentials_from_elements_at_0_K_eV": {"Sm": -8.13, "Mg": -5.31}, "in_equilibrium_with": ["H₂ gas at 1000 K and 1 bar", "solid Sm(SO₄)(OH) from the Materials Project"]}}, "ground_state": {"method": "r²SCAN", "program": "our DFT code", "energy_above_hull_meV_per_atom": 0, "magnetic_order": "none"}, "notes_on_the_results": {"notes": ["Aligned by the mean electrostatic potential, HSE06's valence-band top lies 0.86 eV below r²SCAN's, and its conduction-band bottom 0.39 eV above r²SCAN's, whose gap is 6.43 eV with the supercell's settings. Unless it is said below, a deep level stays put while those edges move, so its depth changes by that edge's shift.", "The formation energies and levels are from single points in our DFT code with r²SCAN, at the same k-point, on the structures that VASP relaxed: the perfect cell's and the defect's at charges of +1, 0, −1, −2 and −3. The elements' energies are our DFT code's too, as the chemical potentials are. The structures, the spins and the orbitals that decide which states count are VASP's. So are r²SCAN's own gap and band edges above, and the energy by which the perfect crystal traps a carrier, which therefore compares only roughly with the energies here. Our DFT code holds the 4f electrons of Sm in the core too, with an f projector that was set by agreement with VASP.", "The level (+1/−1) takes more than one electron at once (negative U), and there the charge 0 lies 1.68 eV higher. The level (−1/−3) takes more than one electron at once, but a charge between may be stable, so a negative U isn't shown.", "At a charge of +1, it has 6 O at 2.25 to 2.56 Å, where Mg had 6 O at 2.02 to 2.15 Å, and lies 0.4 Å off the site, and one H atom has moved 1.0 Å away from the defect's site. At a charge of −1, it has 6 O at 2.16 to 2.59 Å and 2 H at 2.27 to 2.38 Å, where Mg had 6 O at 2.02 to 2.15 Å, and lies 0.4 Å off the site, and 2 H atoms have moved 1.2 Å off their sites. At a charge of −3, it has 6 O at 2.22 to 2.42 Å and 1 H at 2.54 Å, where Mg had 6 O at 2.02 to 2.15 Å and 1 H at 2.66 Å, and lies 0.3 Å off the site, and 2 O atoms have moved 1.2 Å off their sites.", "At a charge of −3 at least one starting structure didn't settle, or rearranged the whole cell, and is left out. The 4f electrons of Sm are held in the core, so any band edge, level or trapping that they would bring is left out.", "Where this defect's charge is −1, −2 or −3, an atom has left its site, or a carrier lies some way off, so the defect has no clear centre. The size correction's point charge is then put at whichever of several places, among the defect's parts, makes the correction largest. One point charge describes so extended a defect only roughly, so those energies and their levels are less sure.", "H₂ and O₂ are taken as no richer than at 1000 K and 1 bar, and all else is at 0 K. With the Fermi level less than 1.53 eV above the valence-band top, or near enough to the conduction-band bottom, its energy is below zero, so it would form until it had pushed the Fermi level back.", "The size correction reaches 2.5 eV, so the energy at a charge of −3 is less sure. By this method, the last electron at a charge of −3 is bound hardly more deeply, if at all, than one that traps itself in the perfect crystal, which gains 1.96 eV with its self-interaction avoided. So it may belong or pass to the host, and that charge may not be stable. This Sm has its usual valence at a charge of +1, so at −1 and −3 the last electrons may be trapped on the host's atoms beside it. Only the nearest neighbours are listed, so longer bonds may be left out. HSE06 often makes so wide a gap too narrow, by a few tenths of an eV or, in the widest, by over 2 eV, so levels may lie further from one edge or both than is given, and one just inside the true gap may be missed. The edges' error also passes into the formation energies of charged states, and of those with a shallow or localised carrier.", "At one or more charges, the potentials at the distant atoms, on which the correction for the supercell's size is aligned, disagree among themselves. So that correction is unusually uncertain there, and the values that it's likeliest to spoil aren't given."]}, "run_times": {"this_property": ["Our DFT code, r²SCAN single point (18 atoms, 63 k-points): 14 s on 4 vCPUs (Intel Xeon).", "Our DFT code, HSE06 single point (18 atoms, 30 k-points): 28 s on 16 vCPUs (Intel Xeon).", "Our DFT code, r²SCAN single point with band energies (18 atoms, 135 k-points, bands at 4 k-points): 21 s on 4 vCPUs (Intel Xeon).", "Our DFT code, r²SCAN DFPT Γ-point phonons, permittivity and Born charges with their ground state (18 atoms, 63 k-points, further k-points of its own for the field's response): 24 s on 16 vCPUs (AMD EPYC).", "pydefect, finite-size charge corrections, 26 runs: 2 to 4 s each on 4 vCPUs (AMD EPYC), summing to 63 s.", "Our DFT code, r²SCAN single point, 5 runs (90 atoms, 1 k-point): from 9 s (charged cell) to 15 s (spin-polarised, charged cell) on 16 vCPUs (Intel Xeon), summing to 57 s.", "Our DFT code, r²SCAN single point (90 atoms, 1 k-point): 31 s on 4 vCPUs (Intel Xeon).", "Its runs, timed or not, include those on the perfect crystal, and any on an element, but not those behind its hull of competing phases."]}}